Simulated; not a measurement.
{"what": "Modifying a surface, as before an etch: added H, on bare wurtzite ZnO(10-10)", "coverage": "8 H atoms in the cell, which is 6.0 per nm², or 1 for each (1×1) cell of the unreconstructed face", "series": "The coverage changes, through 2, 6, 8, 12, 16 and 24 in the cell.", "method": "Plane-wave PAW DFT in our DFT code, with a smooth cutoff centred on 570 eV, a Γ-centred 2×2 mesh, a dipole correction, and Gaussian smearing of 0.02 eV, extrapolated to zero. Slabs and gases were relaxed in r²SCAN+rVV10. RPBE, rev-vdW-DF2 and HSE06 are single points on the r²SCAN+rVV10 structures and lattice, and of those only rev-vdW-DF2 has dispersion. The cell keeps the untreated lattice, so a modified layer can be strained. Energies have no zero-point, thermal or spin–orbit terms, and none is a barrier. Each slab's energy had a search for lower electronic states, spin-polarised ones included (a lighter one in HSE06). Each gas is the lowest of a few shapes, in each functional's own lowest spin, which needn't be the measured ground state.", "starting_surface": "Zn₆₄O₆₄, over 134.1 Å². The slab was cut from the bulk crystal, with 4 bilayers, of which the lowest 2 are held. Its back is bare and relaxed.", "search": "Basin hopping with short anneals, on the learned potentials PET-MAD-XS and PET-MAD-S (1.6), which have no spin, tried 14,553 structures, with the added atoms on the surface, in its bonds and beneath it. The lowest structures at a lower coverage (repeated at other sites) were also tried here, first on a learned potential. The structure shown was missed by this coverage's own search, and made by repeating a lower coverage's changes at other sites. The surface's own atoms could move, but none was added or lost. A structure didn't count if a molecule had come off (but for a hydride that hydrogen bonds hold), if two like added atoms had bonded, if one lay among the held atoms, or if it stood over 6 Å above the starting top. DFT calculated 20 of them and relaxed 17, with PET-MAD-S choosing the optimiser's steps. The lowest in this cell needn't be the real surface's form, nor one that it can reach.", "known_errors": "This surface's values haven't been checked against measurements. On elemental metals, r²SCAN+rVV10 overbound 14 measured adatoms by a mean 12% of their bonds (0.41 eV), and RPBE erred by 5%. Against nine measured enthalpies of reactions among main-group gases, the bare electronic energies were off by a mean 2% (0.16 eV) in r²SCAN+rVV10, 8% in RPBE, 5% in rev-vdW-DF2 and 2% in HSE06. Against four of tungsten's fluorides, which also lack spin–orbit coupling, r²SCAN+rVV10 overbound by a mean 7% (0.9 eV). Removal energies haven't been checked against measurements, and aren't etch rates. They can jump by several eV between coverages, with how well the hole heals. Of about 1,600 whose remaining atoms another calculation also reached, a fifth were over 10% lower with the rest in its lowest known form. RPBE's removal energies can be far below the others'. In one test each on Si, TiN and HfO₂, relaxing the slabs in RPBE at its own volume raised them by 1, 5 and 19% (up to 0.65 eV), which closed under a fifth of that difference. A second search, twice as hard and from another seed, ended over 0.05 eV a cell above or below the first in 3 of 78 plain overlayers, and in 33 of 76 rebuilt layers. Those 33 differed by a median 3% of the mean reaction energy (0.04 eV), and four by over 10%. On the same structures and one k-point, VASP differed from our DFT code by a mean 0.7% in both 173 reaction energies (0.01 eV) and 100 removal energies (0.03 eV).", "lowest_structure_in_r²SCAN+rVV10": "The added atoms lie on the surface, and break none of its back bonds.", "reaction_energies_eV (negative is downhill)": [{"reaction": "1/2 H₂(g) → H(surface)", "mean_from_the_starting_surface": {"r²SCAN+rVV10": -0.34, "RPBE": -0.24, "rev-vdW-DF2": -0.3, "HSE06": -0.34}, "methods_on_its_sign": "they agree", "mean_from_6_to_8_in_the_cell": {"r²SCAN+rVV10": -0.33, "RPBE": -0.21, "rev-vdW-DF2": -0.28, "HSE06": -0.32}}, {"reaction": "H(g) → H(surface)", "mean_from_the_starting_surface": {"r²SCAN+rVV10": -2.68, "RPBE": -2.52, "rev-vdW-DF2": -2.73, "HSE06": -2.6}, "methods_on_its_sign": "they agree"}], "taking_off_an_atom": {"about": "The energy to take one atom of the surface into the gas, alone or with ligands from within 5 Å. PET-MAD-S ranked up to 12 unlike atoms that have enough within that reach, mostly with only their own and the nearest others, and DFT relaxed what the easiest of those left behind. That had no further search, so each value is an upper bound on its reaction's energy in this cell. A lone atom was taken from a modified site. Bonds and moves are net changes, since a like atom can drop into the hole. Only these products were tried.", "from_this_surface": [{"leaves_as": "H₂O(g)", "its_unpaired_electrons_in_r²SCAN+rVV10": 0, "energy_eV": {"r²SCAN+rVV10": 1.72, "RPBE": 0.76, "rev-vdW-DF2": 1.32, "HSE06": 1.46}, "methods_on_the_sign": "they agree", "bonds_cut": {"Zn–O": 3, "O–H": 1, "Zn–H": 1}, "net_bonds_gained_by_the_rest": {"Zn–Zn": 2}, "its_ligands": "It had none of its 2 ligands, and took 2 from other atoms.", "atoms_tried": 4, "largest_move_of_the_rest_Å": 0.62}]}, "the_modified_layer": {"about": "All in r²SCAN+rVV10, as means over each group. For the surface's own atoms, two numbers are the values before and after the modification. Bonds are judged by distance. A back bond joins two of the starting surface's atoms, other than H and terminal groups, and counts as broken once it's 25% longer or another atom has gone into it. ICOHP (more negative for a stronger covalent bond, and not a bond energy) and the bond order ICOBI come from our DFT code's own, still provisional projection, and compare only between bonds of the same elements. Bader's charges are left out where their basins are in doubt. Löwdin's depend on the projection, and show only trends.", "added_atoms": [{"atoms": "4 H, bonded to 1 O", "height_over_those_Å": 0.87, "Bader_charge_e": 0.59, "Löwdin_charge_e": 0.41, "H–O": {"length_Å": 0.972, "ICOHP_eV": -9.34, "ICOBI": 0.77}}, {"atoms": "4 H, bonded to 1 Zn", "height_over_those_Å": 1.41, "Bader_charge_e": -0.39, "Löwdin_charge_e": -0.48, "H–Zn": {"length_Å": 1.549, "ICOHP_eV": -3.08, "ICOBI": 0.56}}], "lowest_and_highest_added_atom_over_the_starting_top_Å": [0.87, 1.65], "mean_distance_to_the_nearest_like_added_atom_Å": {"H": 2.22}, "the_surface's_atoms": [{"atoms": "4 O, bonded to 1 H of the added atoms", "rise_Å": 0.0, "Bader_charge_e": [-1.24, -1.26], "change_of_Löwdin_charge_e": 0.24, "back_bonds_an_atom": {"before": 3.0, "kept": 3.0}, "kept_back_bonds": {"to": "Zn", "length_Å": [1.885, 2.042], "ICOHP_eV": [-2.56, -1.6], "ICOBI": [0.339, 0.192]}}, {"atoms": "4 Zn, bonded to 1 H of the added atoms", "rise_Å": 0.58, "Bader_charge_e": [1.24, 1.05], "change_of_Löwdin_charge_e": -0.14, "back_bonds_an_atom": {"before": 3.0, "kept": 3.0}, "kept_back_bonds": {"to": "O", "length_Å": [1.888, 2.041], "ICOHP_eV": [-2.41, -1.51], "ICOBI": [0.328, 0.178]}}], "broken_back_bonds_in_the_cell": 0}, "levels_eV": {"about": "The edges are the highest filled and lowest empty levels on the mesh, from the vacuum over the top face. The whole slab's are often states of its untreated back, so the upper half's take only levels with a third or more of their weight above about the starting slab's middle, and can jump by 1 eV or more as a level crosses that share. They are a thin slab's, which may be surface states, and aren't the bulk's ionisation energy or electron affinity.", "edges": {"r²SCAN+rVV10": {"before": {"whole_slab": [-5.91, -4.65], "upper_half": [-5.91, -4.65]}, "after": {"whole_slab": [-6.34, -4.96], "upper_half": [-6.65, -4.96]}}, "HSE06": {"before": {"whole_slab": [-6.7, -4.17], "upper_half": [-6.7, -4.17]}, "after": {"whole_slab": [-7.21, -4.55], "upper_half": [-7.43, -4.55]}}}, "rise_of_the_vacuum_level_over_the_held_atoms'_potential": {"r²SCAN+rVV10": 0.4, "RPBE": 0.43, "rev-vdW-DF2": 0.31, "HSE06": 0.49}}, "other_structures": {"others_that_r²SCAN+rVV10_relaxed_to_within_0.01_to_0.2_eV_a_cell": 1, "some_with_other_sites_or_bonds (which needn't be the next lowest)": [{"r²SCAN+rVV10_energy_above_this_one_eV_a_cell": 0.86, "added_atoms": "5 H bonded to 1 O; 3 H bonded to 1 Zn. Broken bonds of the surface's own: 0."}, {"r²SCAN+rVV10_energy_above_this_one_eV_a_cell": 1.17, "added_atoms": "6 H bonded to 1 O; 2 H bonded to 1 Zn. Broken bonds of the surface's own: 3. New ones: 5."}]}, "structure": {"about": "Relaxed in r²SCAN+rVV10, in Cartesian Å, and without its 64 deepest atoms.", "cell": [[12.903, 0.0, 0.0], [0.0, 10.392, 0.0], [0.0, 0.0, 29.0]], "added": ["H 1.75 1.77 12.96", "H 1.75 6.97 12.96", "H 11.16 1.77 12.96", "H 11.16 6.97 12.96", "H 1.64 10.09 12.18", "H 1.64 4.89 12.18", "H 11.26 10.09 12.18", "H 11.26 4.89 12.18"], "others": ["Zn 11.31 2.40 11.56", "Zn 1.60 2.40 11.56", "Zn 11.31 7.60 11.56", "Zn 1.60 7.60 11.56", "O 11.30 4.46 11.31", "O 11.30 9.66 11.31", "O 1.60 9.66 11.31", "O 1.60 4.46 11.31", "O 4.81 9.72 11.29", "O 4.81 4.52 11.29", "O 8.09 4.52 11.29", "O 8.09 9.72 11.29", "Zn 4.79 2.70 10.97", "Zn 4.79 7.89 10.97", "Zn 8.11 2.70 10.97", "Zn 8.11 7.89 10.97", "Zn 6.45 10.33 10.52", "Zn 6.45 5.14 10.52", "O 0.00 1.97 10.41", "O 0.00 7.16 10.41", "Zn 3.28 5.18 10.40", "Zn 3.28 10.38 10.40", "Zn 9.62 5.18 10.40", "Zn 9.62 10.38 10.40", "O 6.45 1.92 10.38", "O 6.45 7.11 10.38", "Zn 0.00 0.02 10.37", "Zn 0.00 5.22 10.37", "O 3.16 1.94 10.34", "O 3.16 7.13 10.34", "O 9.75 1.94 10.34", "O 9.75 7.13 10.34", "Zn 0.00 7.77 8.56", "Zn 0.00 2.57 8.56", "O 6.45 9.73 8.56", "O 6.45 4.53 8.56", "O 0.00 9.74 8.56", "O 0.00 4.55 8.56", "O 3.20 4.54 8.53", "O 3.20 9.74 8.53", "O 9.70 9.74 8.53", "O 9.70 4.54 8.53", "Zn 3.18 2.57 8.47", "Zn 3.18 7.77 8.47", "Zn 9.72 2.57 8.47", "Zn 9.72 7.77 8.47", "Zn 6.45 2.57 8.46", "Zn 6.45 7.76 8.46", "Zn 4.84 5.16 7.64", "Zn 8.06 5.16 7.64", "Zn 8.06 10.36 7.64", "Zn 4.84 10.36 7.64", "Zn 1.60 5.18 7.61", "Zn 1.60 10.37 7.61", "Zn 11.30 5.18 7.61", "Zn 11.30 10.37 7.61", "O 8.08 7.14 7.57", "O 4.82 1.94 7.57", "O 4.82 7.14 7.57", "O 8.08 1.94 7.57", "O 1.58 1.95 7.56", "O 1.58 7.14 7.56", "O 11.33 1.95 7.56", "O 11.33 7.14 7.56"]}, "run_times": ["r²SCAN+rVV10 relaxation of the starting surface in our DFT code, with other functionals' single points (128 atoms): 846 s on 16 vCPUs (AMD EPYC).", "r²SCAN+rVV10 relaxations of a gas in our DFT code, with other functionals' single points, 3 runs (1 to 3 atoms): 29 to 800 s each on 8 vCPUs (AMD EPYC).", "relaxations with the treatment undone, on the learned potential PET-MAD-S (1.6): 29 s on 16 vCPUs (Intel Xeon Platinum 8259CL).", "HSE06 single points in our DFT code, from r²SCAN+rVV10's states (128 atoms): 46 s on one H200.", "basin hopping on the learned potentials PET-MAD-XS and PET-MAD-S (1.6), 2 runs (136 atoms): 1,621 to 2,110 s each on 16 vCPUs (AMD EPYC, Intel Xeon).", "r²SCAN+rVV10 relaxations of a coverage's candidates in our DFT code, with other functionals' single points (136 atoms): 16,112 s on 32 vCPUs (Intel Xeon).", "relaxations with a learned potential, and not DFT (136 atoms): 2 s on one shared H100.", "r²SCAN+rVV10 relaxations of a coverage's candidates in our DFT code, with other functionals' single points (136 atoms): 796 s on 16 vCPUs (AMD EPYC).", "r²SCAN+rVV10 relaxations of the surfaces that products leave behind, in our DFT code, with other functionals' single points (133 atoms): 1,779 s on 16 vCPUs (AMD EPYC 9755).", "HSE06 single points in our DFT code, from r²SCAN+rVV10's states (136 atoms): 85 s on one H100."]}